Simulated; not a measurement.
{"formula": "Ba5Mn3O12F", "space_group": "P6_3/m", "property": "band gap and magnetic moments under pressure", "method": {"name": "r²SCAN+U (U = 1.7 eV on Mn), from cells of slightly less and more volume with the shape and atoms relaxed, at 0 K", "program": "dft", "known_error": "In our tests of r²SCAN on nine mostly stiff crystals without moments, the gap's dE/d ln V was on average 1.0 eV from the measured one and its dE/dP 7 meV per GPa, though a soft crystal's error per GPa can be many times that, and those tests say nothing of a magnet's slopes."}, "notes": ["The remaining notes are on the crystal's structure and ground state.", "In our tests on oxides, the gap in r²SCAN with a U missed measured ones by 0.5 eV on average, and was about as often too wide as too narrow.", "r²SCAN+U can choose the wrong magnetic order, or give one to a crystal that really has none."], "caution": "Some of these results are doubtful; see the notes after them.", "values": {"gap_slope_with_pressure_meV_per_GPa": 6.4, "gap_slope_with_log_volume_eV": -0.42, "least_direct_gap_slope_with_log_volume_eV": -0.39, "log_moment_slope_with_log_volume": 0.13, "hydrostatic_bulk_modulus_GPa": 66.0}, "structure": {"cell": {"a": 10.369, "c": 7.874}, "sites": [["Ba", "4f", "1/3", "2/3", 0.0013], ["Ba", "6h", 0.2566, 0.0166, 0.25], ["Mn", "6h", 0.0335, 0.6325, 0.25], ["O", "6h", 0.1248, 0.5351, 0.25], ["O", "6h", 0.4811, 0.3276, 0.25], ["O", "12i", 0.0919, 0.7449, 0.0781], ["F", "2a", 0, 0, 0.25]], "relaxed_in": "r²SCAN+U (U = 1.7 eV on Mn)", "starting_structure": "a calculated one from the Materials Project"}, "ground_state": {"method": "r²SCAN+U", "program": "dft", "energy_above_hull_meV_per_atom": 0, "band_gap_eV": 2.22, "magnetic_order": "ferrimagnetic", "kind_of_order_is_decided_in_this_method": false}, "notes_on_the_results": {"notes": ["With 2% less and more volume (steps of 0.02 in ln V), and the shape and atoms relaxed, in the same magnetic order, the pressure changes by +1.39 and −1.25 GPa, which is a bulk modulus of 66.0 GPa. Each 1% of volume changes a by 0.35% and c by 0.30%.", "The r²SCAN+U gap changes by +8 meV when squeezed and by −9 meV when stretched, so dE/d ln V is −0.42 eV and dE/dP is 6.4 meV per GPa.", "The least direct gap changes by +7 meV when squeezed and by −9 meV when stretched, so its dE/d ln V is −0.39 eV and its dE/dP is 5.9 meV per GPa.", "The integral of the spin density's size, which is 0.33 μB per atom, changes by −0.26% when squeezed and by +0.25% when stretched, so d ln m/d ln V is 0.13. The net moment doesn't change.", "A slope of under 1 eV in the volume is within the method's error, so even its sign is unsure.", "The remaining notes are on the crystal's structure and ground state.", "The magnetic order is undecided, since the lowest states are too close to rank with confidence."]}, "run_times": {"this_property": ["r²SCAN+U relaxation in a fixed cell, 7 runs (42 atoms, 80 k-points, spin-polarised): from 2.5 min (3 steps) to 4.8 min (5 steps) on 16 vCPUs (AMD EPYC), summing to 26 min.", "r²SCAN+U single point with band energies, 3 runs (42 atoms, 80 k-points, bands at 43 k-points, spin-polarised): 2.5 to 3.3 min each on 16 vCPUs (AMD EPYC), summing to 8.4 min.", "Together these used 9.1 vCPU-hours."]}}